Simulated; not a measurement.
{"formula": "Ba2Au4Ga3Si", "space_group": "P-4m2", "property": "Bader charges", "method": {"name": "r²SCAN, with Bader's analysis of the density", "program": "our DFT code", "known_error": "In our tests on over 100 crystals, our DFT code's and VASP's mean charges of an element differed by 0.01 e in the median, and by about 0.3 e at most, in perchlorates, where our DFT code's match a calculation with all the electrons."}, "notes": ["Sites are numbered by element in the order of the structure's list, and are given only where an element's atoms differ by 0.05 e or more.", "A Bader charge is not an oxidation state: in a salt it's usually smaller, and in an alloy it also counts how the atoms share the space.", "Our own script averages the atoms' charges, and gives any maximum of the density on a bond between two like atoms of a non-metal or metalloid to those atoms.", "Electrons between the atoms, as in an electride, count as an atom's unless the density has a maximum there.", "The values leave out spin–orbit coupling."], "values": {"mean_charges_e": {"Ba": 1.32, "Au": -0.97, "Ga": 0.35, "Si": 0.2}, "charges_of_unlike_sites_e": {"Au1": -0.83, "Au2": -0.84, "Au3": -1.11}, "mean_basin_volumes_Å3": {"Ba": 25.2, "Au": 26.4, "Ga": 17.1, "Si": 18.2}}, "structure": {"cell": {"a": 4.646, "c": 10.431}, "sites": [["Ba", "2g", 0, 0.5, 0.2546], ["Au", "1a", 0, 0, 0], ["Au", "1b", 0.5, 0.5, 0], ["Au", "2g", 0, 0.5, 0.6179], ["Ga", "1c", 0.5, 0.5, 0.5], ["Ga", "2g", 0, 0.5, 0.8788], ["Si", "1d", 0, 0, 0.5]], "relaxed_in": "r²SCAN", "starting_structure": "a calculated one from the Alexandria database"}, "ground_state": {"method": "r²SCAN", "program": "our DFT code", "energy_above_hull_meV_per_atom": 23, "magnetic_order": "none"}, "run_times": {"this_property": ["Our DFT code, r²SCAN single point with Bader charges (10 atoms, 384 k-points): 40 s on 4 vCPUs (AMD EPYC)."]}}